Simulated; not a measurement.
{"formula": "Na3In3RhO8", "space_group": "R-3m", "property": "electric field gradients and quadrupole couplings", "method": {"name": "r²SCAN", "program": "dft", "known_error": "In our tests on 74 crystals, none a known magnet or with a U, 83 quadrupole couplings lay typically 10% from the measured ones, but small ones can be far off, and in four salts with nearly degenerate d orbitals Fe's Mössbauer splittings were mostly 1.6 to 3 times too large."}, "notes": ["The gradients are for atoms at rest. Vzz is the tensor's principal value of largest size. A coupling is the size of eQVzz/h, for the isotope's tabulated quadrupole moment Q (Stone, IAEA, INDC(NDS)-0833, 2021). A site's number counts its element's sites in the structure's order.", "Spin–orbit coupling is left out, which can move the gradients at and beside In. In our tests it moved some heavy elements' by next to nothing, and Bi's in Bi₂Se₃ by over half.", "The gradients are those of the magnetic state, whose order, uneven filling of the orbitals or slight distortion can give a site a gradient or an asymmetry that the structure's symmetry forbids. Where it makes a site's atoms differ, the largest is given. An NQR line leaves out the hyperfine field of that order, which would split it.", "The remaining notes are on the crystal's structure and ground state.", "r²SCAN can choose the wrong magnetic order, or give one to a crystal that really has none."], "caution": "The crystal's structure or ground state is in some doubt; see the notes after the results.", "values": {"sites": {"Na": {"Vzz_1e21_V_per_m2": -0.64, "asymmetry": 0.17, "isotope": "23Na", "quadrupole_coupling_size_MHz": 1.62, "highest_NQR_line_MHz": 0.812}, "In": {"Vzz_1e21_V_per_m2": 8.29, "asymmetry": 0.18, "Vzz_axis": "at 78° to its shortest bond (to O)", "isotope": "115In", "quadrupole_coupling_size_MHz": 155, "highest_NQR_line_MHz": 25.7}, "Rh": {"Vzz_1e21_V_per_m2": 20.1, "asymmetry": 0.0}, "O1": {"Vzz_1e21_V_per_m2": -1.07, "asymmetry": 0.0, "isotope": "17O", "quadrupole_coupling_size_MHz": 0.665, "highest_NQR_line_MHz": 0.199}, "O2": {"Vzz_1e21_V_per_m2": 6.18, "asymmetry": 0.11, "isotope": "17O", "quadrupole_coupling_size_MHz": 3.83, "highest_NQR_line_MHz": 1.15}}}, "structure": {"cell": {"a": 6.409, "c": 16.249}, "sites": [["Na", "9d", 0.5, 0, 0.5], ["In", "9e", 0.5, 0, 0], ["Rh", "3a", 0, 0, 0], ["O", "6c", 0, 0, 0.2624], ["O", "18h", 0.1543, 0.8457, 0.0663]], "relaxed_in": "r²SCAN", "starting_structure": "a calculated one from the Alexandria database"}, "ground_state": {"method": "r²SCAN", "program": "dft", "energy_above_hull_meV_per_atom": 29, "magnetic_order": "ferromagnetic", "kind_of_order_is_decided_in_this_method": false}, "notes_on_the_results": {"notes": ["By Löwdin's projections, In's p orbital along the axis of Vzz holds 0.38 electrons, and the two across it 0.41 each on average. These counts move charge from anions to cations, so they compare only between sites with like neighbours, and to about 0.03 electron. In our tests an imbalance of under 0.2 electron followed the gradient poorly.", "The remaining notes are on the crystal's structure and ground state.", "The magnetic order is undecided, since the lowest states are too close to rank with confidence.", "Without a U, the gap in r²SCAN of a compound with moments on an open d shell can be several times too narrow.", "The ground state leaves out spin–orbit coupling, which is strong on Rh, and can change or remove the moments, and with them the order and any gap."]}, "run_times": {"this_property": ["r²SCAN single point with electric field gradients (15 atoms, 6×6×6 k-mesh, spin-polarised): 77 s on 4 vCPUs (Intel Xeon).", "r²SCAN single point (15 atoms, 6×6×6 k-mesh, spin-polarised): 69 s on 4 vCPUs (Intel Xeon).", "Together these used 9.7 vCPU-minutes."]}}